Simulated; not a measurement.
{"formula": "Ca2CuO3", "space_group": "Immm", "property": "surface energy and band edges", "of": {"face": "(0 0 1)", "termination": "O, with Ca at 0.13 Å beneath it as cut"}, "method": {"name": "r²SCAN on a slab, with HSE06 for the band edges that are marked so", "program": "dft", "known_error": "Magnets with a gap are untested, and on ten faces of other crystals ionisation energies were on average 0.8 eV too low in r²SCAN and 0.4 eV off in HSE06, and up to 1.7 and 1.1 too low."}, "notes": ["The slab was started in the crystal's magnetic order, and no other was tried at the face.", "The moments are sizes, for each element's outermost atoms, however deep those lie. Each is within a sphere whose radius is about 0.4 of its atom's shortest bond, so a change in that bond at the face changes the value by that alone.", "The cut breaks 16.3 Ca–O (2.31 Å) bonds per nm², for the two new faces together.", "The slab's atoms weren't shaken in DFT, so any distortion that orders the orbitals at the face may have been missed. In our tests with a U on six faces whose ions have a choice of orbitals, shaking lowered two surface energies, by 12 and 23%.", "The slab is bare and stoichiometric. A learned potential (PET-OMat) chose its cut and starting positions, from which r²SCAN relaxed it, with its middle held. A reconstruction may have been missed.", "The remaining notes are on the crystal's structure and ground state.", "r²SCAN can choose the wrong magnetic order, or give one to a crystal that really has none."], "caution": "The crystal's structure or ground state is in some doubt; see the notes after the results.", "values": {"surface_energy_J_per_m2": 0.92, "ionisation_energy_eV": 3.27, "electron_affinity_eV": 2.12, "ionisation_energy_hse06_eV": 4.48, "electron_affinity_hse06_eV": 1.18, "gap_at_face_eV": 1.14, "tensile_surface_stress_averaged_over_directions_N_per_m": 2.3, "outer_atoms_move_out_from_slab_middle_A": {"O": 0.0}, "moment_within_spheres_of_topmost_atoms_μB": {"Cu": 0.46}, "their_moment_within_spheres_in_the_crystal_μB": {"Cu": 0.48}}, "structure": {"cell": {"a": 3.248, "b": 3.774, "c": 12.141}, "sites": [["Ca", "4i", 0, 0, 0.3504], ["Cu", "2a", 0, 0, 0], ["O", "2d", 0.5, 0, 0.5], ["O", "4i", 0, 0, 0.1604]], "relaxed_in": "r²SCAN", "starting_structure": "a measured one from the Crystallography Open Database", "slab": {"atoms": 36, "thickness_A": 18.2, "surface_cell": {"a": 4.98, "b": 4.98, "gamma": 98.6}}}, "ground_state": {"method": "r²SCAN", "program": "dft", "energy_above_hull_meV_per_atom": 0, "magnetic_order": "antiferromagnetic"}, "notes_on_the_results": {"notes": ["The remaining notes are on the crystal's structure and ground state.", "Without a U, the gap in r²SCAN of a compound with moments on an open d shell can be several times too narrow."]}, "run_times": {"this_property": ["The learned potential PET-OMat, first guess at the structure, which DFT may not use (12 atoms): 10 s on 4 vCPUs (Intel Xeon).", "The learned potential PET-OMat, screening and relaxations of candidate slabs, 3 runs (at most 96 atoms): from 31 s (1 face) to 3.9 min (12 faces) on 16 vCPUs, summing to 5.1 min.", "r²SCAN relaxation in a fixed cell, 8 runs (spin-polarised, cell with vacuum): from 73 s (36 atoms, 16 k-points, 2 steps) to 52 min (120 atoms, 12 k-points, 4 steps) on 16 vCPUs, summing to 1.9 h.", "r²SCAN single point, 14 runs (spin-polarised): from 7 s (12 atoms, 252 k-points) to 52 min (120 atoms, 15 k-points, cell with vacuum) on 16 vCPUs, summing to 1.7 h.", "r²SCAN single point, 4 runs (spin-polarised): from 22 s (12 atoms, 100 k-points) to 41 s (24 atoms, 9 k-points, cell with vacuum) on 4 vCPUs, summing to 2.0 min.", "r²SCAN single point with band energies, 4 runs (spin-polarised, cell with vacuum): from 62 s (36 atoms, 25 k-points, bands at 38 k-points) to 51 min (120 atoms, 15 k-points, bands at 17 k-points) on 16 vCPUs (AMD EPYC), summing to 81 min.", "r²SCAN single point with band energies (12 atoms, 60 k-points, bands at 1 k-point, spin-polarised): 18 s on 4 vCPUs (Intel Xeon).", "HSE06 single point with band energies (12 atoms, 60 k-points, bands at 4 k-points, spin-polarised): 80 s on 16 vCPUs (AMD EPYC).", "HSE06 single point, 3 runs (spin-polarised, cell with vacuum): from 18 min (24 atoms, 9 k-points) to 64 min (36 atoms, 16 k-points) on 16 vCPUs (AMD EPYC), summing to 1.7 h.", "HSE06 single point (72 atoms, 6 k-points, spin-polarised, cell with vacuum): 1.8 h on 32 vCPUs (AMD EPYC).", "Together these used 164 vCPU-hours.", "These runs were for 4 cuts of its faces together."]}}